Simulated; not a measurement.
{"formula": "Sr2Si", "space_group": "Pnma", "property": "lattice thermal conductivity", "of": {"temperature_K": 300}, "method": {"name": "the phonons' Boltzmann equation with three-phonon, four-phonon and isotope scattering, and wave-like tunnelling between branches, on forces from r²SCAN", "program": "The DFT code, phono3py 4.13 and FourPhonon 1.3, with our own scripts for the force constants", "known_error": "In our test of r²SCAN near 300 K on 44 crystals that are bonded in three dimensions, it lay typically 13% above single crystals' measured values and 50% above polycrystals', and one in ten was off by a factor of 2."}, "notes": ["The conductivity is a mean over directions, for the perfect lattice as it is at 0 K, whether or not that survives to this temperature.", "The force constants were fitted to the forces in 118 randomly displaced supercells, with Born charges found by perturbation theory with r²SCAN.", "The strongest bonds set the cubic forces' share, which says little of a loosely held atom.", "The carriers' medians are weighted by the heat that each mode carries, and that of the free path needn't be the product of the other two. These medians follow whichever modes still carry the heat, so more scattering can raise them.", "Branches are counted from the lowest at each wavevector.", "The phonons' mesh has 637 wavevectors, and a listed mode's share of the heat is that of all its equivalent wavevectors together. The modes nearest Γ also stand for the longer waves that the mesh misses, so their shares, and those of the lowest frequencies, depend on the mesh.", "Tunnelling between branches is in the conductivity, and is left out of the shares of the heat and of the medians.", "The grains' walls are taken to scatter every phonon. The values by axis within one grain have the bulk crystal's tunnelling.", "An element's sites are numbered in the order in which the structure lists them.", "Wavevectors q are in the reciprocal axes of the conventional cell."], "values": {"conductivity_W_per_m_K": 1.5, "conductivity_by_axis_W_per_m_K": {"a": 1.4, "b": 1.6, "c": 1.5}, "isotopically_pure_conductivity_W_per_m_K": 1.5, "conductivity_in_100_nm_grains_W_per_m_K": 1.2, "conductivity_by_axis_within_one_100_nm_grain_W_per_m_K": {"a": 1.1, "b": 1.3, "c": 1.2}, "frequency_below_which_heat_is_carried_in_100_nm_grains_cm-1": {"50%": 50, "90%": 129}, "percent_of_heat_by_the_lowest_three_branches_in_100_nm_grains": 51, "lattice_thermal_diffusivity_mm2_per_s": 1.3, "isochoric_heat_capacity_MJ_per_m3_K": 1.2, "heat_carriers": {"median_free_path_nm": 16, "median_speed_km_per_s": 1.9, "median_lifetime_ps": 7.8, "percent_of_heat_capacity_that_carries_half_the_heat": 1.5}, "frequency_below_which_heat_is_carried_cm-1": {"50%": 41, "90%": 118}, "percent_of_heat_by_frequency_cm-1": {"0 to 20": 15, "20 to 40": 34, "40 to 60": 19, "60 to 80": 9, "80 to 100": 7, "100 to 120": 5, "120 to 140": 5, "over 140": 5}, "percent_of_heat_by_branch": {"1": 17, "2": 19, "3": 26, "4": 4, "5": 4, "6": 2, "7 to 36": 29}, "modes_that_carry_the_most_heat": [{"branch": 3, "at": "q = (0, 0, 1/7)", "equivalent_wavevectors": 2, "frequency_cm-1": 20, "speed_km_per_s": 4.0, "lifetime_ps": 53, "percent_of_heat": 3.4}, {"branch": 3, "at": "q = (0, 1/13, 0)", "equivalent_wavevectors": 2, "frequency_cm-1": 20, "speed_km_per_s": 4.0, "lifetime_ps": 51, "percent_of_heat": 3.2}, {"branch": 3, "at": "q = (1/7, 1/13, 1/7)", "equivalent_wavevectors": 8, "frequency_cm-1": 37, "speed_km_per_s": 3.8, "lifetime_ps": 12, "percent_of_heat": 2.4}, {"branch": 3, "at": "q = (1/7, 0, 1/7)", "equivalent_wavevectors": 4, "frequency_cm-1": 29, "speed_km_per_s": 3.7, "lifetime_ps": 18, "percent_of_heat": 1.9}, {"branch": 3, "at": "q = (0, 1/13, 1/7)", "equivalent_wavevectors": 4, "frequency_cm-1": 28, "speed_km_per_s": 3.9, "lifetime_ps": 17, "percent_of_heat": 1.8}, {"branch": 3, "at": "q = (1/7, 0, 0)", "equivalent_wavevectors": 2, "frequency_cm-1": 21, "speed_km_per_s": 3.5, "lifetime_ps": 26, "percent_of_heat": 1.6}, {"branch": 3, "at": "q = (1/7, 1/13, 0)", "equivalent_wavevectors": 4, "frequency_cm-1": 32, "speed_km_per_s": 4.1, "lifetime_ps": 12, "percent_of_heat": 1.5}, {"branch": 1, "at": "q = (0, 1/13, 1/7)", "equivalent_wavevectors": 4, "frequency_cm-1": 16, "speed_km_per_s": 2.2, "lifetime_ps": 46, "percent_of_heat": 1.5}], "heat_capacity_weighted_anharmonic_linewidth_percent_of_frequency": 2.2, "cubic_forces_at_classical_thermal_displacements_percent_of_harmonic": 18, "four_phonon_percent_of_heat_carrying_phonons_scattering": 10, "tunnelling_percent_of_conductivity": 9}, "structure": {"cell": {"a": 8.132, "b": 5.142, "c": 9.58}, "sites": [["Sr", "4c", 0.0187, 0.25, 0.1739], ["Sr", "4c", 0.1506, 0.25, 0.5785], ["Si", "4c", 0.2532, 0.25, 0.8985]], "relaxed_in": "r²SCAN", "starting_structure": "a measured one from the Crystallography Open Database"}, "ground_state": {"method": "r²SCAN", "program": "dft", "energy_above_hull_meV_per_atom": 0, "magnetic_order": "none"}, "notes_on_the_results": {"notes": ["The conductivity would be 11% higher without four-phonon scattering, and unchanged in the relaxation-time approximation.", "Our own correction for the longest sound waves, which phono3py's mesh samples poorly, gives 11% of the conductivity.", "Tunnelling isn't calculated again for the mean values without four-phonon scattering, with one isotope of each element and in grains, but is held at 0.13 W/(m K).", "By the fitted force constants, the lowest optical mode at Γ is 61 cm⁻¹, moving the atoms mostly along b, with 89% of its kinetic energy on Sr (75% on Sr1 and 14% on Sr2) and 11% on Si; and the lowest mode of the waves that double the cell, at q = (0, 0, 1/2), is 35 cm⁻¹, moving the atoms mostly along b, with 89% of its kinetic energy on Sr (55% on Sr1 and 34% on Sr2) and 11% on Si. Under 40 cm⁻¹ the fit can be off by tens of cm⁻¹, and can hide a weak instability.", "A separate calculation of its harmonic spectrum, by frozen waves, found no imaginary mode at its own wavevectors.", "The remaining notes are on the crystal's structure and ground state.", "At its size, the gap in r²SCAN is typically 20 to 40% too narrow, by our tests, and can be under half the real one."]}, "run_times": {"this_property": ["Drawing of randomly displaced supercells: 2 s on 4 vCPUs (Intel Xeon).", "r²SCAN single point, 50 runs: from 6 s (36 atoms, 2×2×2 k-mesh) to 56 s (60 atoms, 4 k-points) on 16 vCPUs, summing to 13 min.", "r²SCAN single point, 68 runs: from 16 s to 2.0 min (both of those: 36 atoms, 2×2×2 k-mesh) on 4 vCPUs, summing to 49 min.", "r²SCAN single point, 4 runs (60 atoms): from 3 s (2×2×2 k-mesh) to 4 s (8 k-points) on one H100 GPU, summing to 13 s.", "r²SCAN DFPT permittivity and Born charges with their ground state (12 atoms, 108 k-points, further k-points of its own for the field's response): 41 s on 16 vCPUs (AMD EPYC).", "phono3py and FourPhonon, phonon Boltzmann transport with three-phonon scattering and randomly sampled four-phonon processes, after a fit of force constants to given forces (12 atoms, 637 three-phonon q-points): 3.7 min on 16 vCPUs (AMD EPYC).", "Together these used 7.9 vCPU-hours and 13 s of an H100."]}}